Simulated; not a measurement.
{"formula": "Rb2CuHgF6", "space_group": "I4/mmm", "property": "band gap", "method": {"name": "HSE06, without phonons or spin–orbit coupling, but for the values that name the coupling", "program": "dft", "known_error": "In our tests on 44 magnetic insulators of 3d metals, HSE06 missed the measured gap, mostly an edge of absorption, by 0.7 eV on average, and was usually too wide."}, "notes": ["The least direct gap is taken within one spin.", "Excitations within a partly filled d shell can absorb light far below this gap.", "That is with the moments along c, and is only an estimate, since a magnet's band edges may be other states in the two methods.", "The remaining notes are on the crystal's structure and ground state.", "r²SCAN can choose the wrong magnetic order, or give one to a crystal that really has none."], "caution": "The crystal's structure or ground state is in some doubt; see the notes after the results.", "structure": {"cell": {"a": 6.086, "c": 8.817}, "sites": [["Rb", "4d", 0, 0.5, 0.25], ["Cu", "2a", 0, 0, 0], ["Hg", "2b", 0, 0, 0.5], ["F", "4e", 0, 0, 0.2595], ["F", "8h", 0.2216, 0.2216, 0]], "relaxed_in": "r²SCAN", "starting_structure": "a calculated one from the Open Quantum Materials Database"}, "values": {"band_gap_eV": 3.61, "gap_type": "between opposite spins", "valence_top_at": "Γ", "conduction_bottom_at": "Γ", "least_direct_gap_eV": 3.66, "least_direct_gap_at": "Γ", "band_gap_with_spin_orbit_eV": 3.6, "sizes_of_the_largest_moments_within_atomic_spheres_μB": {"Cu": 0.81}}, "ground_state": {"method": "r²SCAN", "program": "dft", "energy_above_hull_meV_per_atom": 0, "band_gap_eV": 1.07, "band_gap_with_spin_orbit_eV": 1.06, "magnetic_order": "ferromagnetic", "kind_of_order_is_decided_in_this_method": false}, "notes_on_the_results": {"notes": ["The valence top is in the minority spin, and the conduction bottom in the other.", "The gap with spin–orbit coupling is HSE06's, less the 0.01 eV that the coupling takes from the gap in r²SCAN on this structure.", "The remaining notes are on the crystal's structure and ground state.", "The crystal's relaxation began in space group Fm-3m with 10 atoms in the primitive cell, and didn't keep that symmetry.", "The gap depends on the magnetic order: on the k-points of the final runs in r²SCAN, an order with opposed spins at +0.8 meV per Cu has a gap about 0.3 eV wider than the given order's."]}, "run_times": {"this_property": ["HSE06 single point with band energies (10 atoms, 75 k-points, bands at 4 k-points, spin-polarised): 38 s on 16 vCPUs (Intel Xeon)."]}}